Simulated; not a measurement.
{"material": "RuAl(110) on TaSi₂(0001) (C40 structure)", "family": "metal films on ceramics with which they would react", "design": {"metal": "RuAl(110)", "substrate": "TaSi2(0001)"}, "interface": "RuAl(110) on TaSi₂(0001) (C40 structure)", "metal_structure": "caesium chloride", "model": "A clean film on a clean face, at 0 K. It is strained to a common cell with at least six of its atoms to a layer, and never to a smaller one or a multiple of that, even where the two lattices match, so it usually meets the face at many different sites. The work of adhesion is the work to part them, or twice the metal's surface energy if that is less. The contact angle follows from it by the Young–Dupré equation.", "method": "r²SCAN+rVV10 with PAW at 450 eV, in the DFT code. The learned potential PET-MAD searched for the face's reconstruction and the film's placing, and DFT relaxed the lowest that it found, with the ceramic's lower half held and the film's outer layers rigid. There is no dipole correction. Each material's crystal and surface energy, and an insulator's band edges, were calculated once beforehand, and aren't among this design's timed runs.", "check_against_measurements": {"summary": "This method failed its check. On 45 pairs that would react, changes in the work of adhesion were 1.3 J/m² from those of liquid drops, mostly read at second hand, where 0.45 was allowed and predicting none gives 0.94. Under half of the large changes had the right sign. The drops' works were divided by 0.78, for temperature. A real drop lies on the products of its reaction, while this film lies on the unreacted crystal. The angle was not scored, and the height and any barrier are unchecked.", "properties": {}}, "warnings": ["The film is perfectly ordered, and none of its elements is let gather at a face. Its contact angle is only formal."], "work_of_adhesion_J_per_m2": 4.83, "work_to_part_J_per_m2": 4.83, "work_to_part_before_sides_relax_J_per_m2": 5.49, "work_to_part_by_PET_MAD_J_per_m2": 4.23, "given_back_as_sides_relax_J_per_m2": {"film": 0.53, "ceramic": 0.14}, "contact_angle_degrees": 38, "metal_surface_energy_J_per_m2": 2.7, "ceramic_surface_energy_mean_of_both_faces_J_per_m2": 2.76, "first_layer_above_highest_ceramic_atom_angstrom": 2.09, "first_layer_to_nearest_ceramic_atom": {"Al–Ta": {"least_angstrom": 2.63, "mean_angstrom": 2.87, "film_atoms": 6, "film_atoms_near_the_least": 4, "near_means_within_angstrom": 0.35}, "Al–Si": {"least_angstrom": 2.69, "mean_angstrom": 3.07, "film_atoms": 6, "film_atoms_near_the_least": 4, "near_means_within_angstrom": 0.35}, "Ru–Ta": {"least_angstrom": 3.0, "mean_angstrom": 3.06, "film_atoms": 6, "film_atoms_near_the_least": 6, "near_means_within_angstrom": 0.35}, "Ru–Si": {"least_angstrom": 2.31, "mean_angstrom": 2.33, "film_atoms": 6, "film_atoms_near_the_least": 6, "near_means_within_angstrom": 0.35}}, "in_the_top_angstrom_of_a_cell_of_the_bare_face": "2 Si and 1 Ta", "area_angstrom2": 78.7, "film_principal_strains": [0.0674, -0.0195], "angle_as_laid_between_film_shortest_in_plane_bond_and_face_shortest_repeat_degrees": 7.6, "k_mesh": [3, 3, 1], "crystals": ["TaSi₂ is indexed in P6422, with a = 4.767 Å, c = 6.556 Å, as DFT relaxed it. It started from the Crystallography Open Database's entry 1532207, which PET-MAD relaxed first.", "RuAl is indexed in Pm-3m, with a = 2.977 Å, as DFT relaxed it. It started from the Crystallography Open Database's entry 1527371, which PET-MAD relaxed first."], "structure_relaxed_by_PET_MAD": {"cell_angstrom": [[0.0, 8.256, 0.0], [-9.533, 0.0, 0.0], [0.0, 0.0, 30.56]], "elements": ["Ta", "Ta", "Ta", "Ta", "Si", "Si", "Si", "Si", "Si", "Si", "Si", "Si", "Ta", "Ta", "Ta", "Ta", "Si", "Si", "Si", "Si", "Si", "Si", "Si", "Si", "Ta", "Ta", "Ta", "Ta", "Si", "Si", "Si", "Si", "Si", "Si", "Si", "Si", "Ta", "Ta", "Ta", "Ta", "Si", "Si", "Si", "Si", "Si", "Si", "Si", "Si", "Ta", "Ta", "Ta", "Ta", "Si", "Si", "Si", "Si", "Si", "Si", "Si", "Si", "Ta", "Ta", "Ta", "Ta", "Si", "Si", "Si", "Si", "Si", "Si", "Si", "Si", "Al", "Al", "Al", "Al", "Al", "Al", "Ru", "Ru", "Ru", "Ru", "Ru", "Ru", "Al", "Al", "Al", "Al", "Al", "Al", "Ru", "Ru", "Ru", "Ru", "Ru", "Ru", "Al", "Al", "Al", "Al", "Al", "Al", "Ru", "Ru", "Ru", "Ru", "Ru", "Ru", "Al", "Al", "Al", "Al", "Al", "Al", "Ru", "Ru", "Ru", "Ru", "Ru", "Ru"], "positions_angstrom": [[-2.382, 0.001, 5.676], [-4.765, 4.129, 5.676], [-7.148, 0.001, 5.676], [-9.532, 4.129, 5.676], [-4.745, 1.412, 5.501], [-7.128, 5.54, 5.501], [-9.512, 1.412, 5.501], [-2.362, 5.54, 5.501], [-2.402, 2.716, 5.5], [-4.785, 6.844, 5.5], [-7.168, 2.716, 5.5], [-0.019, 6.844, 5.5], [-5.958, 2.064, 7.782], [-8.341, 6.192, 7.782], [-1.191, 2.064, 7.782], [-3.574, 6.192, 7.782], [-3.506, 3.483, 7.76], [-5.889, 7.611, 7.76], [-8.272, 3.483, 7.76], [-1.122, 7.611, 7.76], [-3.643, 0.645, 7.76], [-6.026, 4.773, 7.76], [-8.41, 0.645, 7.76], [-1.26, 4.773, 7.76], [-3.575, 2.064, 9.962], [-5.958, 6.192, 9.962], [-8.342, 2.064, 9.962], [-1.192, 6.192, 9.962], [-1.134, 0.655, 9.962], [-3.518, 4.783, 9.962], [-5.901, 0.655, 9.962], [-8.284, 4.783, 9.962], [-6.015, 3.473, 9.962], [-8.399, 7.601, 9.962], [-1.249, 3.473, 9.962], [-3.632, 7.601, 9.962], [-2.385, -0.002, 12.161], [-4.754, 4.112, 12.156], [-7.151, -0.002, 12.141], [-0.016, 4.14, 12.154], [-4.738, 1.295, 12.144], [-7.142, 5.444, 12.125], [-0.027, 1.336, 12.162], [-2.39, 5.445, 12.186], [-2.376, 2.808, 12.187], [-4.739, 6.916, 12.164], [-7.157, 2.809, 12.125], [-0.028, 6.958, 12.144], [-5.948, 2.062, 14.27], [-8.352, 6.191, 14.271], [-1.176, 2.068, 14.438], [-3.587, 6.186, 14.437], [-3.516, 3.484, 14.38], [-5.891, 7.615, 14.293], [-8.288, 3.482, 14.291], [-1.159, 7.613, 14.374], [-3.606, 0.645, 14.375], [-6.01, 4.776, 14.295], [-8.408, 0.643, 14.293], [-1.249, 4.774, 14.381], [-3.613, 2.058, 16.502], [-5.943, 6.191, 16.381], [-8.354, 2.063, 16.379], [-1.154, 6.194, 16.504], [-1.092, 0.588, 16.67], [-3.704, 4.706, 16.677], [-6.084, 0.677, 16.426], [-8.215, 4.796, 16.422], [-6.079, 3.456, 16.425], [-8.206, 7.582, 16.423], [-1.06, 3.544, 16.678], [-3.669, 7.666, 16.671], [-3.919, 6.192, 18.926], [-3.945, 10.317, 19.096], [-7.202, 6.188, 18.875], [-7.094, 10.319, 18.872], [-10.349, 6.191, 19.096], [-10.373, 10.319, 18.924], [-2.38, 8.256, 18.588], [-2.382, 4.126, 18.577], [-5.386, 8.245, 18.55], [-5.383, 4.134, 18.555], [-8.911, 8.263, 18.549], [-8.912, 4.121, 18.554], [-3.972, 8.249, 20.905], [-3.971, 4.131, 20.905], [-7.145, 8.254, 20.849], [-7.146, 4.126, 20.851], [-10.319, 8.26, 20.905], [-10.319, 4.121, 20.905], [-2.408, 6.19, 20.917], [-2.35, 10.319, 20.916], [-5.566, 6.191, 20.834], [-5.59, 10.319, 20.876], [-8.703, 6.192, 20.877], [-8.725, 10.318, 20.834], [-3.967, 6.191, 22.955], [-3.967, 10.319, 22.955], [-7.145, 6.191, 22.955], [-7.145, 10.319, 22.955], [-10.323, 6.191, 22.955], [-10.323, 10.319, 22.955], [-2.378, 8.255, 22.955], [-2.378, 4.127, 22.955], [-5.556, 8.255, 22.955], [-5.556, 4.127, 22.955], [-8.734, 8.255, 22.955], [-8.734, 4.127, 22.955], [-3.967, 8.255, 25.06], [-3.967, 4.127, 25.06], [-7.145, 8.255, 25.06], [-7.145, 4.127, 25.06], [-10.323, 8.255, 25.06], [-10.323, 4.127, 25.06], [-2.378, 6.191, 25.06], [-2.378, 10.319, 25.06], [-5.556, 6.191, 25.06], [-5.556, 10.319, 25.06], [-8.734, 6.191, 25.06], [-8.734, 10.319, 25.06]]}, "structure_relaxed_by_DFT": {"cell_angstrom": [[0.0, 8.256, 0.0], [-9.533, 0.0, 0.0], [0.0, 0.0, 30.56]], "elements": ["Ta", "Ta", "Ta", "Ta", "Si", "Si", "Si", "Si", "Si", "Si", "Si", "Si", "Ta", "Ta", "Ta", "Ta", "Si", "Si", "Si", "Si", "Si", "Si", "Si", "Si", "Ta", "Ta", "Ta", "Ta", "Si", "Si", "Si", "Si", "Si", "Si", "Si", "Si", "Ta", "Ta", "Ta", "Ta", "Si", "Si", "Si", "Si", "Si", "Si", "Si", "Si", "Ta", "Ta", "Ta", "Ta", "Si", "Si", "Si", "Si", "Si", "Si", "Si", "Si", "Ta", "Ta", "Ta", "Ta", "Si", "Si", "Si", "Si", "Si", "Si", "Si", "Si", "Al", "Al", "Al", "Al", "Al", "Al", "Ru", "Ru", "Ru", "Ru", "Ru", "Ru", "Al", "Al", "Al", "Al", "Al", "Al", "Ru", "Ru", "Ru", "Ru", "Ru", "Ru", "Al", "Al", "Al", "Al", "Al", "Al", "Ru", "Ru", "Ru", "Ru", "Ru", "Ru", "Al", "Al", "Al", "Al", "Al", "Al", "Ru", "Ru", "Ru", "Ru", "Ru", "Ru"], "positions_angstrom": [[-2.382, 0.001, 5.676], [-4.765, 4.129, 5.676], [-7.148, 0.001, 5.676], [-9.532, 4.129, 5.676], [-4.745, 1.412, 5.501], [-7.128, 5.54, 5.501], [-9.512, 1.412, 5.501], [-2.362, 5.54, 5.501], [-2.402, 2.716, 5.5], [-4.785, 6.844, 5.5], [-7.168, 2.716, 5.5], [-0.019, 6.844, 5.5], [-5.958, 2.064, 7.782], [-8.341, 6.192, 7.782], [-1.191, 2.064, 7.782], [-3.574, 6.192, 7.782], [-3.506, 3.483, 7.76], [-5.889, 7.611, 7.76], [-8.272, 3.483, 7.76], [-1.122, 7.611, 7.76], [-3.643, 0.645, 7.76], [-6.026, 4.773, 7.76], [-8.41, 0.645, 7.76], [-1.26, 4.773, 7.76], [-3.575, 2.064, 9.962], [-5.958, 6.192, 9.962], [-8.342, 2.064, 9.962], [-1.192, 6.192, 9.962], [-1.134, 0.655, 9.962], [-3.518, 4.783, 9.962], [-5.901, 0.655, 9.962], [-8.284, 4.783, 9.962], [-6.015, 3.473, 9.962], [-8.399, 7.601, 9.962], [-1.249, 3.473, 9.962], [-3.632, 7.601, 9.962], [-2.383, 0.0, 12.155], [-4.754, 4.109, 12.156], [-7.15, 0.001, 12.144], [-0.012, 4.148, 12.157], [-4.747, 1.298, 12.143], [-7.132, 5.436, 12.134], [-0.007, 1.329, 12.164], [-2.385, 5.456, 12.178], [-2.382, 2.801, 12.177], [-4.761, 6.928, 12.164], [-7.168, 2.821, 12.134], [-0.02, 6.959, 12.143], [-5.947, 2.069, 14.293], [-8.353, 6.189, 14.293], [-1.193, 2.062, 14.424], [-3.575, 6.196, 14.425], [-3.508, 3.488, 14.372], [-5.878, 7.618, 14.319], [-8.27, 3.481, 14.314], [-1.129, 7.618, 14.365], [-3.639, 0.64, 14.365], [-6.031, 4.778, 14.314], [-8.422, 0.642, 14.318], [-1.26, 4.769, 14.372], [-3.618, 2.067, 16.497], [-5.932, 6.2, 16.428], [-8.372, 2.06, 16.427], [-1.151, 6.19, 16.497], [-1.1, 0.585, 16.665], [-3.697, 4.717, 16.665], [-6.114, 0.703, 16.477], [-8.197, 4.823, 16.479], [-6.105, 3.436, 16.478], [-8.19, 7.559, 16.474], [-1.071, 3.541, 16.666], [-3.668, 7.672, 16.665], [-3.917, 6.192, 18.904], [-3.937, 10.318, 19.106], [-7.255, 6.186, 18.881], [-7.045, 10.324, 18.88], [-10.362, 6.193, 19.105], [-10.382, 10.319, 18.903], [-2.384, 8.256, 18.564], [-2.384, 4.128, 18.553], [-5.359, 8.244, 18.542], [-5.353, 4.136, 18.549], [-8.941, 8.267, 18.542], [-8.947, 4.12, 18.55], [-3.976, 8.245, 20.901], [-3.97, 4.137, 20.9], [-7.149, 8.255, 20.838], [-7.149, 4.127, 20.84], [-10.322, 8.265, 20.901], [-10.328, 4.118, 20.9], [-2.416, 6.192, 20.903], [-2.349, 10.318, 20.903], [-5.581, 6.189, 20.808], [-5.585, 10.32, 20.873], [-8.714, 6.191, 20.873], [-8.718, 10.321, 20.808], [-3.971, 6.191, 22.931], [-3.971, 10.319, 22.931], [-7.149, 6.191, 22.931], [-7.149, 10.319, 22.931], [-10.326, 6.191, 22.931], [-10.326, 10.319, 22.931], [-2.382, 8.255, 22.931], [-2.382, 4.127, 22.931], [-5.56, 8.255, 22.931], [-5.56, 4.127, 22.931], [-8.738, 8.255, 22.931], [-8.738, 4.127, 22.931], [-3.971, 8.255, 25.036], [-3.971, 4.127, 25.036], [-7.149, 8.255, 25.036], [-7.149, 4.127, 25.036], [-10.326, 8.255, 25.036], [-10.326, 4.127, 25.036], [-2.382, 6.191, 25.036], [-2.382, 10.319, 25.036], [-5.56, 6.191, 25.036], [-5.56, 10.319, 25.036], [-8.738, 6.191, 25.036], [-8.738, 10.319, 25.036]]}, "notes_on_the_results": {"warnings": ["By PET-MAD's energies of known phases, these two would react, by 0.10 eV an atom. This is their contact before any new phase has grown."]}, "run_times": ["search of a film's placings with PET-MAD (120 atoms): 123 s on 16 vCPUs (AMD EPYC).", "r²SCAN+rVV10 relaxation of a slab, 5 runs (48 to 120 atoms): 64 to 525 s each on 16 vCPUs (AMD EPYC, Intel Xeon)."]}